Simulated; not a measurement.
{"material": "amorphous Zr₁O₁.₄₅N₀.₃₆ on monolayer WSe₂", "family": "amorphous insulators on monolayer channels", "design": {"channel": "WSe2", "host": "Zr", "guest": "Zr", "share": 0.5, "nitrogen": 0.2}, "what": "one periodic stack of amorphous Zr₁O₁.₄₅N₀.₃₆ and monolayer WSe₂, with two interfaces", "formula": "W12Zr42H8N16O64Se24", "method": "A stack is periodic, with one perfect trigonal prismatic sheet of 12 formula units between the two faces of a film of the insulator. The film was melted and quenched alone by the learned potential PET-MAD, with every mass set to 25 u, and four hydrogens on each face, which extra anions balance (two H₂O in an oxide). Restraints kept it within 21 Å, the anions apart, and each hydrogen on an anion near its face. That potential, with D3's dispersion, laid the sheet on the film and set the stack's height. Then r²SCAN+rVV10 relaxed its atoms for up to about eight steps at Γ, and r²SCAN at one other k-point lined up the sheet and the film's middle by the potentials at their atoms. The insulator's edges are medians over 6 cells of the glass alone, which PET-MAD quenched and r²SCAN relaxed. They are from PBE0 with 1/ε∞ of exact exchange, in one snapshot of PET-MAD's zero-point and 300 K vibrations. The sheet is cut from the 2H crystal, as r²SCAN+rVV10 relaxes that. Its edges are the free sheet's in HSE06, each moved as spin–orbit coupling moves r²SCAN's. The code is our DFT code, but for the crystal, the spin–orbit shifts and the glass's ε∞, which are VASP's.", "check_against_measurements": {"summary": "This method failed its check, against 20 barriers for holes by photoemission on MoS₂ and WS₂ of one or more layers. A change of insulator was 1.31 eV off (root mean square), where 0.5 was allowed and predicting no change gives 1.28. The values were 1.0 eV off, and the worst, one each of TiO₂ and ZnO, 2.5 eV. Three changes of channel on silica were 0.95 eV off, against 0.57. Six conduction edges by internal photoemission were from 0.4 eV too low to 1.4 eV too high. These figures are from before hydrogen was tethered to the anions in the melt. The channel's gap, which the barrier for electrons subtracts, is unchecked, as are the density, the permittivity and the bonds.", "properties": {}}, "caveats": ["The barriers rest on the dipoles of the film's faces, which the potential and the assumed amount of hydrogen set, and the standard errors leave that out. The potential feels no long-range field, and nothing keeps a film unpolarised. So a stack's barriers are for the film's middle, between faces whose own can differ by 2 eV. An insulator that is grown on a sheet may meet it quite differently, and its screening of the sheet's gap isn't included.", "A stack has a gap if r²SCAN gives it over 0.3 eV at its one k-point. The others are averaged in, and the mean is unsound if they are the majority.", "By our own rule, a cell is partly crystallised if its cations' strongest Bragg peak is over half a perfect crystal's. Glassy ones have 0.15 to 0.4 of it, and some lie between.", "The hybrid's gaps of these glasses can miss those of real films by about 2 eV either way. Silica's is 9.9 eV against a measured 8.9 (Afanas'ev and Stesmans, 2000).", "The quick quench leaves defects in some films, such as molecules of water, or silicon with under four anions."], "this_stack": {"electron_barrier_ev": 1.14, "hole_barrier_ev": 1.236, "r2scan_gap_at_one_k_point_ev": 2.273}, "mean_of_all_stacks": {"electron_barrier_ev": 0.966, "hole_barrier_ev": 1.41, "percent_with_a_gap": 100.0}, "partly_crystallised": false, "strongest_bragg_peak_of_the_cations": 0.407, "closest_pair_across_without_hydrogen": {"atoms": "Se–O", "angstrom": 2.99}, "hydrogens_on_no_anion": 0, "oxygens_with_two_or_more_hydrogens": 0, "quench_ps": 13.8, "structure_from_learned_potential": {"lattice_angstrom": [[11.424, 0.0, 0.0], [-5.712, 9.894, 0.0], [0.0, 0.0, 25.535]], "sites_fractional": [["W", 0.1565, 0.6674, 0.0693], ["Se", 0.8241, 0.3354, 0.0037], ["Se", 0.8227, 0.3344, 0.1342], ["W", 0.323, 0.0023, 0.0696], ["Se", 0.9901, 0.6681, 0.0041], ["Se", 0.9896, 0.6677, 0.1335], ["W", 0.1568, 0.1685, 0.0696], ["Se", 0.8233, 0.8347, 0.0039], ["Se", 0.8225, 0.8349, 0.134], ["W", 0.323, 0.5016, 0.0693], ["Se", 0.9906, 0.1686, 0.0042], ["Se", 0.9887, 0.1677, 0.1342], ["W", 0.4895, 0.8347, 0.0686], ["Se", 0.157, 0.5016, 0.0037], ["Se", 0.1567, 0.5016, 0.1346], ["W", 0.4899, 0.3349, 0.0694], ["Se", 0.1566, 0.002, 0.0043], ["Se", 0.1561, 0.0013, 0.1349], ["W", 0.6563, 0.6676, 0.0691], ["Se", 0.3231, 0.3348, 0.0043], ["Se", 0.3236, 0.3355, 0.1349], ["W", 0.8227, 0.0017, 0.0687], ["Se", 0.4899, 0.6678, 0.0039], ["Se", 0.4904, 0.6692, 0.1342], ["W", 0.6559, 0.1693, 0.0684], ["Se", 0.3225, 0.8351, 0.0048], ["Se", 0.3234, 0.8348, 0.1343], ["W", 0.8224, 0.5009, 0.0691], ["Se", 0.4888, 0.1683, 0.0037], ["Se", 0.4903, 0.1685, 0.1345], ["W", 0.9901, 0.8353, 0.0692], ["Se", 0.6562, 0.5012, 0.0039], ["Se", 0.6564, 0.5015, 0.1345], ["W", 0.9904, 0.3355, 0.0692], ["Se", 0.6564, 0.0018, 0.0034], ["Se", 0.6546, 0.0022, 0.1324], ["O", 0.9247, 0.8957, 0.6886], ["Zr", 0.053, 0.5692, 0.3346], ["O", 0.5078, 0.0188, 0.55], ["O", 0.027, 0.4233, 0.2753], ["O", 0.1409, 0.0682, 0.4351], ["Zr", 0.1507, 0.9904, 0.5064], ["Zr", 0.8336, 0.6784, 0.308], ["Zr", 0.7018, 0.3177, 0.3685], ["O", 0.0368, 0.6067, 0.4183], ["Zr", 0.8559, 0.5833, 0.6775], ["N", 0.3445, 0.5442, 0.2773], ["Zr", 0.783, 0.8262, 0.5142], ["N", 0.6591, 0.1451, 0.3269], ["O", 0.8429, 0.8609, 0.3262], ["O", 0.5022, 0.6906, 0.8608], ["Zr", 0.1772, 0.7716, 0.7006], ["O", 0.6111, 0.7666, 0.4592], ["O", 0.599, 0.577, 0.7765], ["Zr", 0.2809, 0.5146, 0.748], ["O", 0.7635, 0.5135, 0.6066], ["O", 0.9324, 0.4575, 0.6529], ["O", 0.5813, 0.9198, 0.822], ["O", 0.6632, 0.7034, 0.5779], ["Zr", 0.8391, 0.3819, 0.578], ["O", 0.6376, 0.3549, 0.4383], ["O", 0.7102, 0.6431, 0.6805], ["O", 0.4737, 0.4506, 0.6114], ["N", 0.5721, 0.8571, 0.6335], ["Zr", 0.8084, 0.1334, 0.4573], ["O", 0.7064, 0.3882, 0.5275], ["O", 0.3174, 0.972, 0.4821], ["N", 0.25, 0.0004, 0.5816], ["O", 0.3265, 0.8313, 0.6441], ["O", 0.9872, 0.7015, 0.7409], ["Zr", 0.6846, 0.0391, 0.5868], ["Zr", 0.5262, 0.4652, 0.6992], ["O", 0.7505, 0.9923, 0.2347], ["O", 0.4365, 0.5868, 0.6836], ["O", 0.744, 0.2036, 0.5261], ["Zr", 0.9903, 0.1313, 0.5622], ["Zr", 0.3283, 0.8659, 0.5613], ["Zr", 0.9939, 0.887, 0.7579], ["O", 0.3786, 0.2962, 0.4328], ["Zr", 0.33, 0.2119, 0.5988], ["O", 0.3583, 0.3791, 0.7489], ["N", 0.7844, 0.0035, 0.5228], ["O", 0.5621, 0.0566, 0.7233], ["O", 0.8635, 0.3239, 0.4179], ["O", 0.4798, 0.5738, 0.3732], ["Zr", 0.322, 0.1897, 0.3635], ["O", 0.6662, 0.5873, 0.2673], ["O", 0.6039, 0.1027, 0.4358], ["O", 0.84, 0.8381, 0.8071], ["O", 0.6794, 0.8713, 0.7271], ["N", 0.4166, 0.2407, 0.6759], ["N", 0.1672, 0.492, 0.3636], ["O", 0.4659, 0.2756, 0.5382], ["Zr", 0.3638, 0.6663, 0.3404], ["O", 0.4377, 0.7447, 0.5493], ["Zr", 0.0721, 0.9338, 0.6282], ["Zr", 0.6871, 0.8058, 0.3852], ["O", 0.1119, 0.0812, 0.7729], ["N", 0.8049, 0.0194, 0.3934], ["N", 0.3398, 0.0111, 0.3669], ["O", 0.9545, 0.2767, 0.5959], ["Zr", 0.2062, 0.2907, 0.4622], ["Zr", 0.0901, 0.4164, 0.6484], ["O", 0.9709, 0.1586, 0.313], ["N", 0.0135, 0.7243, 0.2682], ["N", 0.5686, 0.8536, 0.3362], ["Zr", 0.5726, 0.2, 0.4997], ["N", 0.53, 0.3486, 0.3482], ["Zr", 0.1665, 0.8826, 0.3156], ["Zr", 0.148, 0.3446, 0.3137], ["Zr", 0.5564, 0.4763, 0.4275], ["O", 0.1406, 0.0442, 0.3221], ["Zr", 0.2151, 0.1953, 0.7133], ["Zr", 0.0395, 0.4454, 0.4603], ["N", 0.9739, 0.9281, 0.5544], ["N", 0.0083, 0.2412, 0.4824], ["O", 0.8415, 0.5017, 0.3375], ["O", 0.3051, 0.2998, 0.2982], ["Zr", 0.6191, 0.4935, 0.5527], ["Zr", 0.7626, 0.0451, 0.3085], ["O", 0.2447, 0.5017, 0.5999], ["O", 0.6822, 0.4078, 0.7123], ["O", 0.7301, 0.6322, 0.3838], ["O", 0.8784, 0.8558, 0.4384], ["Zr", 0.9954, 0.0304, 0.3758], ["Zr", 0.5825, 0.2162, 0.6866], ["Zr", 0.735, 0.833, 0.6562], ["O", 0.2869, 0.823, 0.8806], ["O", 0.0606, 0.7968, 0.479], ["Zr", 0.359, 0.7571, 0.8266], ["O", 0.0206, 0.7928, 0.3689], ["O", 0.448, 0.7079, 0.7627], ["Zr", 0.4069, 0.6674, 0.4793], ["O", 0.7432, 0.6158, 0.4882], ["Zr", 0.647, 0.7769, 0.7977], ["O", 0.318, 0.8315, 0.7581], ["O", 0.6787, 0.2056, 0.6238], ["O", 0.1751, 0.9536, 0.7022], ["O", 0.1819, 0.584, 0.7004], ["O", 0.9848, 0.487, 0.5261], ["O", 0.0296, 0.7337, 0.6387], ["N", 0.1424, 0.1494, 0.6344], ["O", 0.4743, 0.5142, 0.4962], ["Zr", 0.8984, 0.6817, 0.4354], ["Zr", 0.4439, 0.6218, 0.6067], ["Zr", 0.4925, 0.8632, 0.7059], ["O", 0.1932, 0.1928, 0.5315], ["O", 0.2444, 0.718, 0.4987], ["O", 0.8376, 0.0201, 0.6228], ["Zr", 0.5087, 0.9885, 0.3716], ["O", 0.1348, 0.3313, 0.7084], ["Zr", 0.2248, 0.8063, 0.4331], ["N", 0.238, 0.7492, 0.3334], ["O", 0.3954, 0.7855, 0.4183], ["O", 0.1564, 0.247, 0.3823], ["O", 0.2289, 0.5613, 0.8148], ["Zr", 0.4881, 0.4741, 0.3035], ["O", 0.2377, 0.4826, 0.4665], ["H", 0.9667, 0.3904, 0.2457], ["H", 0.7725, 0.9334, 0.2156], ["H", 0.3369, 0.552, 0.2378], ["H", 0.0132, 0.6986, 0.2298], ["H", 0.5412, 0.5139, 0.8028], ["H", 0.5225, 0.7031, 0.8978], ["H", 0.6086, 0.0028, 0.8031], ["H", 0.2646, 0.8565, 0.9111]]}, "structure_after_r2scan": {"lattice_angstrom": [[11.424, 0.0, 0.0], [-5.712, 9.894, 0.0], [0.0, 0.0, 25.535]], "sites_fractional": [["W", 0.1111, 0.6663, 0.0713], ["Se", 0.7783, 0.3331, 0.0056], ["Se", 0.778, 0.3335, 0.1363], ["W", 0.2777, 0.0008, 0.0716], ["Se", 0.945, 0.6666, 0.0054], ["Se", 0.9433, 0.6661, 0.1357], ["W", 0.1111, 0.1669, 0.0712], ["Se", 0.7781, 0.8338, 0.0054], ["Se", 0.7781, 0.8326, 0.1353], ["W", 0.2779, 0.5003, 0.071], ["Se", 0.9447, 0.167, 0.0056], ["Se", 0.9441, 0.1666, 0.1367], ["W", 0.4454, 0.8348, 0.0711], ["Se", 0.1116, 0.5005, 0.0055], ["Se", 0.1117, 0.5002, 0.1367], ["W", 0.4445, 0.3336, 0.071], ["Se", 0.1121, 0.001, 0.0057], ["Se", 0.1105, 0.0001, 0.1369], ["W", 0.6111, 0.6659, 0.0706], ["Se", 0.2775, 0.3335, 0.0057], ["Se", 0.2779, 0.3338, 0.1367], ["W", 0.7773, 0.0007, 0.071], ["Se", 0.4445, 0.6674, 0.0056], ["Se", 0.4456, 0.6675, 0.1362], ["W", 0.611, 0.1663, 0.0709], ["Se", 0.2775, 0.834, 0.0067], ["Se", 0.2781, 0.8336, 0.1369], ["W", 0.7771, 0.4997, 0.0706], ["Se", 0.444, 0.1664, 0.0058], ["Se", 0.4452, 0.1675, 0.1367], ["W", 0.9455, 0.8339, 0.0706], ["Se", 0.6107, 0.4994, 0.0051], ["Se", 0.6108, 0.4997, 0.1363], ["W", 0.9454, 0.3338, 0.0711], ["Se", 0.611, 0.0003, 0.0052], ["Se", 0.6111, 0.0008, 0.1365], ["O", 0.939, 0.8998, 0.6881], ["Zr", 0.065, 0.5676, 0.3353], ["O", 0.5202, 0.0186, 0.5501], ["O", 0.0382, 0.4246, 0.2748], ["O", 0.1588, 0.0691, 0.4324], ["Zr", 0.1647, 0.9918, 0.5047], ["Zr", 0.8456, 0.6761, 0.3065], ["Zr", 0.7113, 0.3184, 0.369], ["O", 0.0504, 0.6082, 0.4181], ["Zr", 0.8695, 0.5826, 0.6777], ["N", 0.3569, 0.5439, 0.277], ["Zr", 0.7968, 0.827, 0.5135], ["N", 0.6721, 0.1462, 0.3266], ["O", 0.8533, 0.8587, 0.3247], ["O", 0.5155, 0.6928, 0.8612], ["Zr", 0.1915, 0.7736, 0.6998], ["O", 0.6248, 0.7675, 0.4581], ["O", 0.6087, 0.5751, 0.7767], ["Zr", 0.2951, 0.5144, 0.7474], ["O", 0.7794, 0.5162, 0.6066], ["O", 0.9454, 0.4568, 0.6536], ["O", 0.5942, 0.9207, 0.8212], ["O", 0.68, 0.7052, 0.578], ["Zr", 0.8515, 0.3818, 0.5782], ["O", 0.6452, 0.3556, 0.4386], ["O", 0.7257, 0.6447, 0.6816], ["O", 0.4898, 0.4533, 0.6118], ["N", 0.5844, 0.8547, 0.6327], ["Zr", 0.8207, 0.1351, 0.4561], ["O", 0.7178, 0.3871, 0.5282], ["O", 0.331, 0.9724, 0.4818], ["N", 0.2618, 0.0009, 0.5803], ["O", 0.338, 0.8299, 0.6428], ["O", 0.0026, 0.7032, 0.74], ["Zr", 0.6974, 0.0386, 0.586], ["Zr", 0.54, 0.4661, 0.698], ["O", 0.7475, 0.9832, 0.2336], ["O", 0.4519, 0.5899, 0.6833], ["O", 0.7565, 0.2032, 0.5255], ["Zr", 0.0036, 0.1329, 0.5621], ["Zr", 0.3405, 0.8649, 0.5597], ["Zr", 0.0076, 0.8878, 0.757], ["O", 0.3893, 0.3066, 0.4305], ["Zr", 0.3424, 0.2125, 0.5977], ["O", 0.372, 0.3779, 0.7476], ["N", 0.7986, 0.005, 0.522], ["O", 0.5749, 0.0541, 0.7218], ["O", 0.8771, 0.3287, 0.4189], ["O", 0.4953, 0.5784, 0.3729], ["Zr", 0.3332, 0.1895, 0.3632], ["O", 0.6791, 0.5878, 0.266], ["O", 0.6174, 0.1071, 0.4349], ["O", 0.8525, 0.837, 0.8054], ["O", 0.6907, 0.8702, 0.7268], ["N", 0.429, 0.2396, 0.6746], ["N", 0.1811, 0.4914, 0.363], ["O", 0.4772, 0.2778, 0.5369], ["Zr", 0.3766, 0.6685, 0.3393], ["O", 0.4519, 0.7468, 0.5484], ["Zr", 0.0848, 0.9327, 0.6267], ["Zr", 0.7004, 0.8062, 0.3844], ["O", 0.1264, 0.0819, 0.7729], ["N", 0.8209, 0.0221, 0.3917], ["N", 0.3513, 0.0112, 0.3662], ["O", 0.9686, 0.278, 0.5957], ["Zr", 0.212, 0.2874, 0.46], ["Zr", 0.1033, 0.4165, 0.6486], ["O", 0.9825, 0.1573, 0.3084], ["N", 0.0272, 0.7183, 0.2684], ["N", 0.5814, 0.8558, 0.3359], ["Zr", 0.5847, 0.2005, 0.4999], ["N", 0.5439, 0.3492, 0.3472], ["Zr", 0.1801, 0.8822, 0.3136], ["Zr", 0.159, 0.3435, 0.3121], ["Zr", 0.5691, 0.4813, 0.4284], ["O", 0.155, 0.0439, 0.3203], ["Zr", 0.2272, 0.1943, 0.7127], ["Zr", 0.0533, 0.4493, 0.4616], ["N", 0.9869, 0.929, 0.5535], ["N", 0.019, 0.2448, 0.4832], ["O", 0.8536, 0.5028, 0.3388], ["O", 0.318, 0.3007, 0.2992], ["Zr", 0.6341, 0.4956, 0.5527], ["Zr", 0.7746, 0.0467, 0.3074], ["O", 0.2584, 0.5037, 0.6], ["O", 0.6936, 0.4067, 0.7115], ["O", 0.7432, 0.6336, 0.3827], ["O", 0.8917, 0.857, 0.4373], ["Zr", 0.0079, 0.0268, 0.3737], ["Zr", 0.5948, 0.215, 0.686], ["Zr", 0.7485, 0.8331, 0.6555], ["O", 0.3011, 0.8255, 0.8806], ["O", 0.0743, 0.7987, 0.4774], ["Zr", 0.3716, 0.7558, 0.8267], ["O", 0.0334, 0.794, 0.3673], ["O", 0.46, 0.7075, 0.7632], ["Zr", 0.4191, 0.6676, 0.4784], ["O", 0.7569, 0.6162, 0.4875], ["Zr", 0.6599, 0.7768, 0.7973], ["O", 0.3306, 0.8307, 0.7579], ["O", 0.6915, 0.2057, 0.6234], ["O", 0.1894, 0.9555, 0.701], ["O", 0.1973, 0.5849, 0.7002], ["O", 0.9976, 0.4894, 0.5272], ["O", 0.0426, 0.7346, 0.6384], ["N", 0.1548, 0.1508, 0.6328], ["O", 0.4911, 0.5211, 0.4981], ["Zr", 0.9117, 0.6822, 0.4337], ["Zr", 0.4575, 0.6238, 0.6058], ["Zr", 0.5046, 0.861, 0.7055], ["O", 0.204, 0.192, 0.5293], ["O", 0.2558, 0.716, 0.4975], ["O", 0.8496, 0.0211, 0.6225], ["Zr", 0.5214, 0.9901, 0.371], ["O", 0.1472, 0.3302, 0.7084], ["Zr", 0.2377, 0.8072, 0.4314], ["N", 0.2492, 0.7492, 0.3356], ["O", 0.4092, 0.7873, 0.4182], ["O", 0.1599, 0.2418, 0.3808], ["O", 0.2428, 0.5605, 0.8144], ["Zr", 0.5023, 0.4758, 0.3036], ["O", 0.251, 0.4824, 0.4652], ["H", 0.9616, 0.378, 0.2518], ["H", 0.7612, 0.9101, 0.2229], ["H", 0.3573, 0.558, 0.2376], ["H", 0.0253, 0.6834, 0.2315], ["H", 0.5465, 0.5111, 0.8019], ["H", 0.5365, 0.708, 0.8979], ["H", 0.6215, 0.0039, 0.8025], ["H", 0.285, 0.8836, 0.9025]]}, "definitions": "The barrier for holes is the channel's valence edge less the insulator's, and that for electrons is the insulator's conduction edge less the channel's. By our own rule, the glass's valence edge passes over one filled level for every 20 anions, which in oxides usually puts it 0.2 to 0.7 eV under the highest, and with nitrogen can put it further. Its conduction edge passes over up to as many empty levels that are spread over fewer than ten atoms.", "run_times": ["r²SCAN and HSE06 on the channel in our DFT code, 2 runs (3 to 12 atoms): 24 to 45 s each on 16 vCPUs (AMD EPYC, Intel Xeon).", "melt, quench and vibrations of the glass with PET-MAD, 6 runs (101 atoms): 2,112 to 2,162 s each on 4 vCPUs (AMD EPYC).", "r²SCAN relaxation of the glass in our DFT code, 6 runs (101 atoms): 88 to 740 s each on 16 vCPUs (AMD EPYC).", "levels of the glass in our DFT code, once with HSE06 and twice with dielectric-dependent PBE0, 6 runs (101 atoms): 194 to 850 s each on 16 vCPUs (AMD EPYC, Intel Xeon).", "melt and quench of the film with PET-MAD, 16 runs (130 atoms): 825 to 1,561 s each on 4 vCPUs (Intel Xeon).", "relaxation of the sheet on the film with PET-MAD and D3, 16 runs (166 atoms): 211 to 730 s each on 4 vCPUs (AMD EPYC, Intel Xeon).", "r²SCAN+rVV10 relaxation of the stack in our DFT code, 16 runs (166 atoms): 84 to 163 s each on 16 vCPUs (AMD EPYC)."]}